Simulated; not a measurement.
{"formula": "LaNi2", "space_group": "Fd-3m", "property": "Bader charges", "method": {"name": "r²SCAN, with Bader's analysis of the density", "program": "our DFT code", "known_error": "In our tests on over 100 crystals, our DFT code's and VASP's mean charges of an element differed by 0.01 e in the median, and by about 0.3 e at most, in perchlorates, where our DFT code's match a calculation with all the electrons."}, "notes": ["A Bader charge is not an oxidation state: in a salt it's usually smaller, and in an alloy it also counts how the atoms share the space.", "Our own script averages the atoms' charges, and gives any maximum of the density on a bond between two like atoms of a non-metal or metalloid to those atoms.", "Electrons between the atoms, as in an electride, count as an atom's unless the density has a maximum there."], "values": {"mean_charges_e": {"La": 1.12, "Ni": -0.56}, "mean_basin_volumes_Å3": {"La": 19.4, "Ni": 14.7}}, "structure": {"origin_choice": 2, "cell": {"a": 7.311}, "sites": [["La", "8a", 0.125, 0.125, 0.125], ["Ni", "16d", 0.5, 0.5, 0.5]], "relaxed_in": "r²SCAN", "starting_structure": "a calculated one from the Materials Project"}, "ground_state": {"method": "r²SCAN", "program": "our DFT code", "energy_above_hull_meV_per_atom": 25, "magnetic_order": "none"}, "run_times": {"this_property": ["Our DFT code, r²SCAN single point with Bader charges (6 atoms, 1,024 k-points): 11 s on 4 vCPUs (Intel Xeon)."]}}